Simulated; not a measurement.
{"formula": "Cu3VO4", "space_group": "I-42m", "property": "surface energy and band edges", "of": {"face": "(0 0 1)", "termination": "half a plane of Cu, with 2 O at 1.22 Å beneath it as cut"}, "method": {"name": "r²SCAN on a slab, with HSE06 for the band edges that are marked so", "program": "dft", "known_error": "In our tests on ten faces, ionisation energies were on average 0.4 eV off in HSE06 and 0.8 in r²SCAN, and up to 1.1 and 1.7 too low (MgO), and seven faces' affinities 0.3 and 0.4 eV off on average, and up to 0.9 and 1.2; the surface energy is untested."}, "notes": ["The cut leaves half of one plane on each side, and a face that ends in a whole plane can have very different values.", "The cut breaks 19.5 Cu–O (2.02 Å) bonds per nm², for the two new faces together.", "The slab is bare and stoichiometric. A learned potential (PET-OMat) chose its cut and starting positions, from which r²SCAN relaxed it, with its middle held. A reconstruction may have been missed.", "The remaining notes are on the crystal's structure and ground state.", "A real form can lie above another if it is made at high pressure or temperature. DFT can also misrank two forms, as r²SCAN puts rutile above anatase, and hcp Co above bcc.", "r²SCAN binds monovalent Cu in oxides too weakly against divalent Cu and the metal, by about 0.1 eV for each Cu atom in our test against measurement. So it makes Cu₂O unstable against CuO and Cu, though the real one is stable.", "r²SCAN puts Cu's and Ag's filled d levels too high, so such a compound's gap is typically 0.8 to 1.5 eV too narrow, and can close."], "caution": "Some of these results are doubtful; see the notes after them.", "values": {"surface_energy_J_per_m2": null, "ionisation_energy_eV": 4.35, "electron_affinity_eV": 3.92, "ionisation_energy_hse06_eV": 5.01, "electron_affinity_hse06_eV": 3.2, "gap_at_face_eV": 0.43, "tensile_surface_stress_averaged_over_directions_N_per_m": -1.1, "outer_atoms_move_out_from_slab_middle_A": {"Cu": -0.78}}, "structure": {"cell": {"a": 4.534, "c": 8.929}, "sites": [["Cu", "2a", 0, 0, 0], ["Cu", "4d", 0, 0.5, 0.25], ["V", "2b", 0, 0, 0.5], ["O", "8i", 0.2242, 0.2242, 0.3866]], "relaxed_in": "r²SCAN", "starting_structure": "a calculated one from the Materials Project", "slab": {"atoms": 40, "thickness_A": 22.3, "surface_cell": {"a": 4.53, "b": 4.53, "gamma": 90.0}}}, "ground_state": {"method": "r²SCAN", "program": "dft", "energy_above_hull_meV_per_atom": 53, "magnetic_order": "none"}, "notes_on_the_results": {"notes": ["Relaxed in a learned potential, the crystal would itself distort in this face's cell. That may have lowered the surface energy by up to 0.07 J/m², so it isn't given as a value. The slab's free planes may have distorted too, so its other values are less sure.", "The remaining notes are on the crystal's structure and ground state.", "Another structure of this formula, one built by analogy with a form of Ag₃VO₄, in space group C2/c, lies 24 meV per atom below the crystal."]}, "run_times": {"this_property": ["The learned potential PET-OMat, first guess at the structure, which DFT may not use (8 atoms): 7 s on 4 vCPUs (AMD EPYC).", "The learned potential PET-OMat, screening and relaxations of candidate slabs, 3 runs (at most 128 atoms): from 2.8 min (1 face) to 12 min (13 faces) on 16 vCPUs, summing to 18 min.", "r²SCAN relaxation in a fixed cell, 8 runs (cell with vacuum): from 71 s (40 atoms, 25 k-points, 4 steps) to 79 min (88 atoms, 24 k-points, 11 steps) on 16 vCPUs, summing to 3.6 h.", "r²SCAN single point, 4 runs: from 14 s (8 atoms, 392 k-points) to 72 s (24 atoms, 49 k-points, cell with vacuum) on 4 vCPUs (AMD EPYC), summing to 2.5 min.", "r²SCAN single point, 6 runs: from 52 s (8 atoms, 2,460 k-points) to 20 min (88 atoms, 60 k-points, cell with vacuum) on 16 vCPUs (AMD EPYC), summing to 48 min.", "r²SCAN single point with band energies, 2 runs (cell with vacuum): 1.9 min (40 atoms, 49 k-points, bands at 28 k-points) and 39 min (88 atoms, 60 k-points, bands at 18 k-points) on 16 vCPUs (AMD EPYC).", "r²SCAN single point with band energies, 2 runs (8 atoms, bands at 1 k-point): 11 s (147 k-points) and 13 s (245 k-points) on 4 vCPUs (AMD EPYC).", "HSE06 single point with band energies (8 atoms, 147 k-points, bands at 3 k-points): 62 s on 16 vCPUs (AMD EPYC).", "HSE06 single point (24 atoms, 16 k-points, cell with vacuum): 3.2 min on 16 vCPUs (AMD EPYC).", "Together these used 87 vCPU-hours.", "These runs were for 3 cuts of its faces together."]}}